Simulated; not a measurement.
{"material": "P4/mmm CoPt(101) on P4₂/mnm CrO₂(101)", "family": "joints between two conductors", "design": {"substrate": "CrO2", "film": "CoPt", "fit": 1}, "method": "One abrupt interface between two stoichiometric slabs in vacuum, at 0 K, with the film strained to the substrate. Indices are on the axes of each space group's standard setting. Each crystal was relaxed beforehand in r²SCAN+rVV10 in VASP. The learned potential PET-MAD ranked its faces and endings, and with D3 chose the arrangement, and but for magnetic metals and some other magnets set the film's thinning and inner displacements and each slab's far face, which DFT holds as they are. r²SCAN+rVV10 in our DFT code (PAW, 480 eV, dipole correction) relaxed up to 6 Å on each side of the interface, and the same atoms of each slab alone, for up to three pairs of endings. The values are those of the pair with the highest work of separation less the cost of its two cuts, which is the potential's less what the bare slabs gain in DFT.", "check_against_measurements": {"summary": "The works were compared with published values for 30 pairs. The 6 pairs of solid elements, whose values rest on estimated surface energies, were 0.27 J/m² off (root mean square), but the 24 of a metal on a carbide, nitride or boride, mostly measured as liquid drops and then raised by 28% (the median by which the solid metals' calculated surface energies exceed their liquids' measured surface tensions), were 1.3 J/m² too high on average, and their differences hardly beat predicting none (1.15 against 1.26 J/m²). The work functions of 41 faces, nearly all of elements, were 0.31 eV off, and 0.11 eV too low on average. Works between other compounds, and the distance, are unchecked. About a fifth of the library was added after this comparison: most of its magnets, ordered alloys and semimetals, every crystal of over 24 atoms, and those with Pr, Nd or a noble gas.", "properties": {"work of separation": {"bar": "missed, with an error in a change of 1.18 J/m², against a bar of 0.45 and 1.44 for predicting no change", "least_change_taken_as_resolved": "1.45 J/m²"}, "contact potential": {"bar": "missed, with an error in a change of 0.41 eV, against a bar of 0.30 and 0.82 for predicting no change", "least_change_taken_as_resolved": "0.45 eV"}}}, "warnings": ["r²SCAN often makes a magnetic metal's moments too large, as it may CrO₂'s.", "Only one relative direction of the two magnets' spins was tried, with their net moments parallel.", "Nothing tests how far the two crystals would react in time, or whether this interface could be grown. Other faces, endings or oxygen contents can give very different values."], "substrate": {"formula": "CrO2", "space_group": "P4_2/mnm", "lattice_lengths_A": [4.406, 4.406, 2.914], "face": "(101)", "cells_in_the_ending": 1, "outer_planes_before_relaxing": "O₂, Cr₂ at 0.7 Å, O₂ at 1.5 Å, O₂ at 2.4 Å", "on_the_relaxed_bare_face": "each element's outermost atom lies at a depth of 0.0 Å for O and 0.8 Å for Cr", "bare_work_function_eV": 5.98}, "film": {"formula": "CoPt", "space_group": "P4/mmm", "lattice_lengths_A": [2.672, 2.672, 3.711], "face": "(101)", "cells_in_the_ending": 1, "outer_planes_before_relaxing": "CoPt, CoPt at 2.2 Å", "on_the_relaxed_bare_face": "each element's outermost atom lies at a depth of 0.0 Å for Pt and 0.1 Å for Co", "note": "The lattice lengths are the unstrained crystal's, and the bare levels the strained film's.", "bare_work_function_eV": 5.25}, "fit": "2 cells of CoPt(101) on 1 of CrO₂(101), with [10-1] along [010], in 23.3 Å² and 54 atoms; the film is strained by −1.1% and −3.6% in the plane and +2.6% along its normal", "values": {"work_of_separation_J_per_m2": 2.4, "shortest_distance_across_A": 1.82, "contact_potential_eV": -0.73}, "standard_errors": {}, "definitions": {"work_of_separation_J_per_m2": "The energy to part the interface into two relaxed slabs, with the film still strained.", "shortest_distance_across_A": "The shortest distance between an atom of the substrate and one of the film.", "contact_potential_eV": "The film's work function less the substrate's, on the bare faces that join."}, "search": ["the learned potential PET-MAD, with D3's dispersion, relaxed 32 placings, and has a work of separation of 2.87 J/m² for this one", "CrO₂ ends, before relaxing and in one cell of its face, in O₂, Cr₂ at 0.7 Å, O₂ at 1.5 Å, O₂ at 2.4 Å", "CoPt ends, before relaxing and in one cell of its face, in CoPt, CoPt at 2.2 Å", "CoPt's (101) is (111) on the fcc-like axes that are often used for it", "the potential has no spin, and was given V in place of Cr and Ni in place of Co", "in the search, magnetic CrO₂ kept its bulk's structure throughout", "in the search, ferromagnetic CoPt kept its bulk's structure throughout"], "other_endings": [], "bonding": "shortest distance across 1.82 Å (Co–O, the film's atom first); contacts within 1.17 times their covalent radii and 0.7 Å of both atoms' shortest: Co–O 8.6 per nm² at 1.82 Å", "magnetism": ["bulk CrO₂ is ferromagnetic, with 2.3 µB on Cr and 2.0 µB for each formula unit, which came lowest from 7 collinear starts in VASP's r²SCAN before it was relaxed, by 91 meV for each magnetic atom; longer and non-collinear orders weren't tried, and the real crystal's may differ", "in our DFT code's spheres, which differ from VASP's, its magnetic atoms nearest the interface have 1.9 µB on Cr, against 1.7 µB on Cr at the bare face; inside the slab they have 1.9 µB on Cr", "with spins started as in the bulk, the joined cell has 50.6 µB, and its parts 48.9"], "moments_of_the_structures_atoms_bohr_magnetons": [-0.28, -0.28, 1.92, 1.92, -0.08, -0.08, -0.12, -0.12, 1.85, 1.85, -0.11, -0.11, -0.11, -0.11, 1.86, 1.86, -0.1, -0.1, -0.1, -0.1, 1.89, 1.89, -0.08, -0.08, -0.08, -0.08, 1.91, 1.9, 0.04, 0.04, 2.16, 0.33, 2.16, 0.4, 2.16, 0.37, 2.17, 0.4, 2.2, 0.41, 2.06, 0.45, 2.2, 0.33, 2.17, 0.4, 2.15, 0.37, 2.16, 0.41, 2.2, 0.42, 2.06, 0.43], "structure": {"cell_A": [[4.406, 0.0, 0.0], [0.0, 5.283, 0.0], [0.0, 0.0, 38.4]], "symbols": "O O Cr Cr O O O O Cr Cr O O O O Cr Cr O O O O Cr Cr O O O O Cr Cr O O Co Pt Co Pt Co Pt Co Pt Co Pt Co Pt Co Pt Co Pt Co Pt Co Pt Co Pt Co Pt", "substrate_atoms": 30, "positions_from_the_learned_potential_A": [[1.33, 0.04, 7.14], [0.87, 2.68, 7.14], [0.0, 1.15, 7.88], [2.2, 3.79, 7.88], [3.07, 2.26, 8.61], [3.54, 4.9, 8.61], [1.33, 3.71, 9.57], [0.87, 1.07, 9.57], [0.0, 4.82, 10.31], [2.2, 2.18, 10.31], [3.07, 0.65, 11.04], [3.54, 3.29, 11.04], [1.33, 2.1, 12.0], [0.87, 4.74, 12.0], [0.0, 3.22, 12.74], [2.2, 0.57, 12.74], [3.07, 4.33, 13.48], [3.54, 1.69, 13.48], [1.33, 0.5, 14.43], [0.87, 3.14, 14.43], [0.0, 1.61, 15.17], [2.2, 4.25, 15.17], [3.07, 2.72, 15.91], [3.54, 0.08, 15.91], [1.33, 4.17, 16.87], [0.87, 1.53, 16.87], [0.0, 0.0, 17.6], [2.2, 2.64, 17.6], [3.07, 1.11, 18.34], [3.54, 3.75, 18.34], [0.22, 1.23, 31.26], [2.43, 2.55, 31.26], [1.73, 1.23, 29.03], [3.93, 2.55, 29.03], [3.23, 1.23, 26.81], [1.03, 2.55, 26.81], [0.33, 1.23, 24.58], [2.53, 2.55, 24.58], [1.83, 1.23, 22.36], [4.04, 2.55, 22.36], [3.34, 1.23, 20.13], [1.13, 2.55, 20.13], [0.22, 3.87, 31.26], [2.43, 5.2, 31.26], [1.73, 3.87, 29.03], [3.93, 5.2, 29.03], [3.23, 3.87, 26.81], [1.03, 5.2, 26.81], [0.33, 3.87, 24.58], [2.53, 5.2, 24.58], [1.83, 3.87, 22.36], [4.04, 5.2, 22.36], [3.34, 3.87, 20.13], [1.13, 5.2, 20.13]], "relaxed_positions_A": [[1.33, 0.04, 7.14], [0.87, 2.68, 7.14], [0.0, 1.15, 7.88], [2.2, 3.79, 7.88], [3.07, 2.26, 8.61], [3.54, 4.9, 8.61], [1.33, 3.71, 9.57], [0.87, 1.07, 9.57], [0.0, 4.82, 10.31], [2.2, 2.18, 10.31], [3.07, 0.65, 11.04], [3.54, 3.29, 11.04], [1.33, 2.1, 12.0], [0.87, 4.74, 12.0], [0.0, 3.22, 12.74], [2.2, 0.57, 12.74], [3.07, 4.33, 13.48], [3.54, 1.68, 13.48], [1.34, 0.49, 14.44], [0.86, 3.14, 14.44], [0.02, 1.59, 15.15], [2.19, 4.24, 15.15], [3.08, 2.72, 15.9], [3.54, 0.07, 15.9], [1.33, 4.14, 16.89], [0.88, 1.49, 16.89], [-0.03, -0.06, 17.51], [2.24, 2.59, 17.51], [3.13, 1.12, 18.32], [3.49, 3.76, 18.31], [-0.25, 1.16, 31.5], [1.95, 2.48, 31.5], [1.26, 1.16, 29.27], [3.46, 2.48, 29.27], [2.76, 1.16, 27.04], [0.56, 2.48, 27.04], [-0.19, 1.16, 24.81], [2.05, 2.48, 24.86], [1.16, 1.16, 22.82], [3.39, 2.48, 22.47], [3.31, 1.18, 20.13], [1.12, 2.48, 20.62], [-0.25, 3.8, 31.5], [1.95, 5.12, 31.5], [1.26, 3.8, 29.27], [3.46, 5.12, 29.27], [2.76, 3.8, 27.04], [0.56, 5.12, 27.04], [-0.19, 3.79, 24.8], [2.05, 5.12, 24.85], [1.17, 3.8, 22.81], [3.4, 5.12, 22.43], [3.32, 3.77, 20.13], [1.14, 5.13, 20.62]], "largest_force_eV_per_A": 0.05}, "run_times": ["structure search with the learned potential PET-MAD and D3 (54 atoms): 75 s on 16 vCPUs (Intel Xeon).", "r²SCAN+rVV10 relaxation of a slab in our DFT code, 5 runs (24 to 54 atoms): 175 to 3,893 s each on 16 vCPUs (AMD EPYC, Intel Xeon).", "r²SCAN+rVV10 single point of a slab in our DFT code, 3 runs (24 to 54 atoms): 33 to 830 s each on 16 vCPUs (AMD EPYC, Intel Xeon)."]}